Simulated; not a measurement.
{"formula": "CaUGe2O7", "space_group": "C2", "property": "magnetic ground state among collinear orders", "method": {"name": "r²SCAN+U (U = 1 eV on uranium)", "program": "dft", "known_error": "On oxides and halides of Ce and uranium we have tested it on only two measured magnets, which are too few to give its error."}, "notes": ["The moments are spins alone, and a site's is that within a sphere whose radius is about 0.4 of its atom's shortest bond.", "The values with spin–orbit coupling rest on a further run, with no atom moved and the spins started along c. All the others leave it out. A small change in an actinide's spin doesn't show that the coupling matters little.", "The moments on uranium are the spins alone, without the orbital moment, which opposes the spin and is usually as large or larger. The real moments on uranium, and their order, may be quite different, or they may vanish.", "In our tests on UO₂, CeO₂ and CeF₃, the gap in r²SCAN+U was about 1 to 3 eV too narrow (against the measured gaps in Chen and Kaltsoyannis, J. Phys. Chem. C 126, 11426, 2022; Lukens et al., Chemical Science, 2023; and Itoh et al., Journal of Luminescence, 2009).", "With spin–orbit coupling a gap in r²SCAN+U is usually too narrow, so it needn't be nearer the real one than the gap without."], "caution": "Some of these results are doubtful; see the notes after them.", "structure": {"cell": {"a": 7.174, "b": 9.243, "c": 4.968, "beta": 102.07}, "sites": [["Ca", "2a", 0, 0, 0], ["U", "2a", 0, 0.6098, 0], ["Ge", "4c", 0.2209, 0.2954, 0.4137], ["O", "2b", 0, 0.2611, 0.5], ["O", "4c", 0.113, 0.7999, 0.2745], ["O", "4c", 0.2197, 0.4545, 0.2224], ["O", "4c", 0.2486, 0.6444, 0.7851]], "relaxed_in": "r²SCAN+U (U = 1 eV on uranium)", "starting_structure": "a calculated one from the Alexandria database"}, "values": {"magnetic_order": "ferromagnetic", "kind_of_order_is_decided_in_this_method": false, "net_moment_μB_per_formula_unit": 2.0, "magnetisation_T": 0.14, "site_moments_μB": {"U": 1.68}, "with_spin_orbit": {"sizes_of_spin_moments_μB": {"U": 1.57}, "net_spin_moment_μB_per_formula_unit": 1.89}, "without_it_on_the_same_k_points": {"sizes_of_spin_moments_μB": {"U": 1.68}, "net_spin_moment_μB_per_formula_unit": 2.0}, "list_of_orders": [{"order": "spins opposed in all of the U–U pairs at 4.97 Å and none at 5.85 Å", "energy_meV_per_magnetic_atom": -1.2}, {"order": "spins opposed in all of the U–U pairs at 4.97 Å and half at 5.85 Å", "energy_meV_per_magnetic_atom": -1.1}, {"order": "spins opposed in all of the U–U pairs at 4.97 Å and all at 5.85 Å", "energy_meV_per_magnetic_atom": -1.0}, {"order": "spins opposed in none of the U–U pairs at 4.97 Å and half at 5.85 Å", "energy_meV_per_magnetic_atom": -0.8}, {"order": "parallel spins", "energy_meV_per_magnetic_atom": 0}]}, "ground_state": {"method": "r²SCAN+U", "program": "dft", "energy_above_hull_meV_per_atom": 45}, "notes_on_the_results": {"notes": ["By their coarse meshes of k-points, the list's energies can be several meV off.", "The magnetic order is undecided, since the lowest states are too close to rank with confidence. One of them has opposed spins and no net moment, and the values are for another.", "No state is clearly lower than this one, of those found from seven collinear starts. The list's distances and energies, per U, are from rougher runs with fewer k-points, on the structure relaxed from parallel spins. With the full k-points, and relaxed only where that promised a gain, the best other state lies 0.2 meV per U lower. That is so slight that parallel spins are shown by convention. The gap depends on the order: in r²SCAN+U and on the same k-points, another state, with opposed spins and no net moment, has a gap that is 0.11 eV wider. The list leaves out further states, from −0.7 up.", "The electrons with a U may settle in several states, and this is the lowest that a search found in this cell."]}}